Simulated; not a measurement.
{"material": "amorphous Si₇₅Al₁₇Ge₈ oxide", "family": "silicate glasses and oxynitrides", "design": {"base": "Si", "second": "Al", "second_percent": 17, "third": "Ge", "third_percent": 8, "fourth": null, "fourth_percent": 0, "nitrogen": 0}, "nominal_atomic_percent": {"Al": 5.83, "Ge": 2.74, "O": 65.69, "Si": 25.73}, "method": "One cell of this glass, which learned potentials quenched from the melt and DFT then relaxed. One cell's values scatter about the glass's. Springs kept the hot anions from pairing. So fast a quench leaves more disorder than a real glass has, and the composition may really crystallise or unmix. VASP then calculated the cells in r²SCAN+rVV10 at one k-point, without spin. A cell counts as relaxed if no force is over 0.15 eV/Å. A learned potential proposes how the ions follow a strain or a field, and directions in which it slides are pinned. That can leave one cell's modulus a fifth too high. The moduli are Voigt's averages, an upper bound. Neighbours are counted within 1.32 times the cation's usual distance to its three nearest anions, and their means are over the cations. The mean bond length averages each kind of bond's median. The formation energy is from the elements' crystals and molecules, whose runs had their own cutoff and k-meshes, with no correction. The electrons' responses are plain r²SCAN's. The spectrum is of independent electrons on a finer mesh, with the empty bands raised by HSE06's shift. Tauc's line is fitted where α is 30,000 to 200,000 per cm, and no gap is given where it ends well below the cells' lowest transitions. The index is at 633 nm, from ε∞ in a finite field, with that spectrum's dispersion.", "check_against_measurements": {"summary": "Against measurements on dense films and bulk glasses of oxides and oxynitrides, this method's mean error, and its root-mean-square error in a change, were: density 1% low and 5% (45 cases); Young's modulus 18% low and 21% (29 cases); index 1% high and 3% (34 cases); dielectric constant κ 3% low and 37% (76 cases); Tauc gap 13% low and 23% (31 cases, and 1 with no value). Over amorphous materials of all sorts, they were 1% high and 2% for 50 bond lengths, and 1% high and 13% for 53 coordination numbers. No formation energy or thermal conductivity was compared.", "properties": {"density": {"bar": "met", "least_change_taken_as_resolved": "12%"}, "Young's modulus": {"bar": "missed, with an error in a change of 21% (23% among films), against a bar of 11% and 64% for predicting no change", "least_change_taken_as_resolved": "26%"}, "refractive index": {"bar": "missed, with an error in a change of 4.1% among films, against a bar of 3.5% and 19% for predicting no change", "least_change_taken_as_resolved": "7%"}, "dielectric constant κ": {"bar": "missed, with an error in a change of 37% (45% among films), against a bar of 15% and 90% for predicting no change", "least_change_taken_as_resolved": "57%"}, "Tauc gap": {"bar": "missed, with an error in a change of 23%, against a bar of 9% and 39% for predicting no change", "least_change_taken_as_resolved": "26%"}, "mean bond length": {"bar": "missed, with an error in a change of 2.7% among films, against a bar of 2% and 22% for predicting no change", "least_change_taken_as_resolved": "4%"}, "mean coordination number": {"bar": "missed, with an error in a change of 13% (15% among films), against a bar of 10% and 69% for predicting no change", "least_change_taken_as_resolved": "17%"}}}, "atoms_in_the_cell": {"Al": 6, "Ge": 3, "O": 67, "Si": 26}, "density_g_per_cm3": 2.312, "youngs_modulus_gpa": 58.451, "mean_coordination": 3.971, "mean_bond_length_angstrom": 1.647, "formation_energy_ev_per_atom": -2.86, "static_dielectric_constant": 4.152, "refractive_index": 1.478, "tauc_gap_ev": 6.245, "bulk_modulus_gpa": 32.873, "shear_modulus_gpa": 24.28, "electronic_dielectric_constant": 2.159, "hse06_gap_between_levels_at_gamma_ev": 4.483, "failures": [], "structure_from_the_learned_potential": {"cubic_cell_side_angstrom": 11.637, "positions_angstrom": {"Al": [[4.782, 1.65, 10.74], [11.249, 3.608, 11.627], [0.159, 4.719, 8.695], [7.828, 9.867, 7.426], [7.226, 11.052, 10.599], [3.3, 0.494, 5.228]], "Ge": [[10.561, 10.49, 2.766], [9.453, 0.149, 9.415], [9.58, 3.243, 8.717]], "O": [[8.036, 0.831, 1.896], [11.347, 9.902, 4.171], [10.922, 3.499, 9.896], [11.321, 8.338, 10.846], [4.462, 10.946, 5.007], [3.9, 2.031, 5.593], [7.73, 5.327, 4.63], [11.256, 7.412, 1.632], [3.61, 7.903, 5.04], [10.702, 0.583, 2.972], [1.48, 1.03, 10.716], [10.47, 2.179, 0.972], [6.003, 8.897, 4.467], [5.593, 3.824, 4.598], [6.868, 9.393, 10.959], [11.554, 10.827, 6.691], [1.279, 3.378, 0.229], [6.516, 10.147, 1.737], [1.754, 11.237, 8.46], [8.035, 3.955, 6.822], [8.707, 6.587, 1.483], [7.146, 5.284, 11.373], [1.707, 11.607, 4.96], [8.006, 10.859, 8.85], [5.683, 7.132, 6.43], [10.307, 4.456, 7.746], [8.819, 0.217, 10.999], [5.226, 7.737, 9.022], [3.64, 4.57, 6.21], [10.908, 10.917, 9.259], [1.826, 8.703, 0.782], [5.634, 3.216, 10.551], [5.618, 3.254, 7.276], [10.45, 5.417, 3.033], [6.024, 0.511, 10.964], [11.538, 3.019, 3.233], [9.305, 9.164, 6.779], [7.796, 3.59, 9.281], [8.96, 3.162, 2.757], [3.161, 8.409, 7.618], [7.563, 8.028, 7.966], [9.966, 7.436, 8.742], [2.963, 7.887, 10.275], [1.534, 4.198, 7.815], [0.525, 8.829, 8.432], [6.646, 5.011, 2.261], [1.866, 6.467, 6.426], [9.947, 4.067, 5.111], [9.5, 1.568, 8.355], [11.262, 10.012, 1.261], [6.344, 7.46, 1.108], [6.555, 5.585, 8.317], [8.092, 2.903, 0.205], [1.452, 9.025, 5.717], [1.35, 1.296, 1.714], [4.444, 9.05, 0.559], [5.392, 6.38, 3.964], [3.424, 5.94, 8.469], [2.864, 10.471, 10.687], [10.557, 5.087, 0.44], [3.614, 1.943, 0.395], [6.598, 10.482, 6.463], [6.878, 11.368, 3.99], [8.882, 10.107, 2.78], [3.779, 1.037, 9.416], [0.5, 6.263, 9.368], [9.142, 6.437, 6.411]], "Si": [[8.794, 2.177, 1.463], [6.332, 5.083, 3.858], [6.062, 9.004, 0.652], [8.801, 4.974, 5.792], [3.618, 7.496, 8.877], [4.679, 3.384, 5.892], [11.559, 1.724, 2.266], [5.977, 10.45, 4.987], [2.034, 1.946, 0.326], [7.567, 11.037, 2.567], [10.258, 6.143, 1.599], [0.706, 10.396, 5.338], [6.843, 4.076, 7.891], [10.209, 3.915, 3.53], [11.449, 7.704, 9.373], [9.15, 7.698, 7.398], [2.592, 5.243, 7.242], [0.38, 10.434, 8.186], [5.177, 7.61, 4.957], [2.514, 0.151, 9.797], [6.202, 7.108, 7.937], [2.497, 7.949, 6.205], [7.064, 3.742, 10.914], [3.05, 9.057, 11.409], [0.214, 8.599, 0.711], [7.2, 6.106, 1.159]]}}, "structure_relaxed_by_dft": {"cubic_cell_side_angstrom": 11.615, "positions_angstrom": {"Al": [[4.778, 1.648, 10.705], [11.224, 3.601, 11.6], [0.172, 4.699, 8.69], [7.814, 9.847, 7.416], [7.23, 11.03, 10.576], [3.273, 0.495, 5.221]], "Ge": [[10.521, 10.471, 2.766], [9.451, 0.158, 9.399], [9.558, 3.247, 8.671]], "O": [[8.017, 0.831, 1.902], [11.323, 9.859, 4.152], [10.891, 3.488, 9.874], [11.3, 8.331, 10.826], [4.428, 10.919, 5.017], [3.878, 2.028, 5.58], [7.73, 5.291, 4.64], [11.242, 7.41, 1.637], [3.598, 7.871, 5.029], [10.677, 0.584, 2.981], [1.469, 1.024, 10.665], [10.448, 2.172, 0.966], [5.989, 8.882, 4.464], [5.591, 3.804, 4.583], [6.871, 9.374, 10.944], [11.512, 10.812, 6.669], [1.274, 3.36, 0.22], [6.486, 10.14, 1.735], [1.767, 11.204, 8.413], [8.046, 3.931, 6.842], [8.7, 6.594, 1.472], [7.144, 5.289, 11.342], [1.685, 11.591, 4.924], [8.005, 10.837, 8.84], [5.668, 7.111, 6.424], [10.308, 4.47, 7.722], [8.816, 0.225, 10.989], [5.215, 7.723, 9.02], [3.65, 4.58, 6.196], [10.908, 10.905, 9.249], [1.812, 8.732, 0.783], [5.615, 3.22, 10.531], [5.61, 3.241, 7.258], [10.427, 5.415, 3.043], [6.026, 0.517, 10.916], [11.538, 3.019, 3.21], [9.292, 9.152, 6.768], [7.779, 3.582, 9.278], [8.954, 3.156, 2.764], [3.157, 8.393, 7.604], [7.549, 8.019, 7.955], [9.934, 7.425, 8.747], [2.935, 7.88, 10.256], [1.541, 4.166, 7.808], [0.516, 8.806, 8.403], [6.666, 4.992, 2.254], [1.845, 6.452, 6.427], [9.954, 4.039, 5.118], [9.468, 1.566, 8.32], [11.204, 10.01, 1.247], [6.329, 7.449, 1.117], [6.555, 5.573, 8.303], [8.073, 2.906, 0.213], [1.446, 9.018, 5.719], [1.338, 1.266, 1.687], [4.434, 9.035, 0.549], [5.407, 6.362, 3.955], [3.416, 5.925, 8.459], [2.879, 10.466, 10.649], [10.549, 5.079, 0.453], [3.605, 1.913, 0.382], [6.577, 10.462, 6.467], [6.841, 11.358, 3.995], [8.843, 10.088, 2.797], [3.776, 1.055, 9.374], [0.506, 6.248, 9.351], [9.128, 6.424, 6.405]], "Si": [[8.777, 2.175, 1.468], [6.34, 5.059, 3.85], [6.05, 8.988, 0.652], [8.81, 4.95, 5.8], [3.607, 7.481, 8.868], [4.671, 3.378, 5.875], [11.538, 1.713, 2.256], [5.948, 10.432, 4.994], [2.023, 1.926, 0.309], [7.532, 11.024, 2.575], [10.245, 6.141, 1.607], [0.693, 10.376, 5.32], [6.827, 4.059, 7.888], [10.208, 3.907, 3.533], [11.427, 7.688, 9.358], [9.136, 7.684, 7.391], [2.586, 5.224, 7.23], [0.381, 10.413, 8.157], [5.167, 7.586, 4.947], [2.516, 0.155, 9.748], [6.191, 7.095, 7.929], [2.486, 7.93, 6.193], [7.048, 3.742, 10.899], [3.038, 9.056, 11.384], [0.203, 8.603, 0.711], [7.196, 6.102, 1.156]]}}, "run_times": ["melt and quench on the learned potential PET-MAD-S 1.6 (with VASP's single points, to correct its pressure), 6 runs (99 to 102 atoms): 4,592 to 7,268 s each on 4 vCPUs (AMD EPYC, Intel Xeon).", "r²SCAN+rVV10 relaxation in VASP, 6 runs (99 to 102 atoms): 471 to 1,188 s each on 16 vCPUs (AMD EPYC, Intel Xeon).", "r²SCAN response to a field in VASP, 4 runs (99 to 102 atoms): 878 to 2,991 s each on 16 vCPUs (AMD EPYC, Intel Xeon).", "r²SCAN+rVV10 force constants in VASP, 4 runs (99 to 102 atoms): 1,044 to 2,287 s each on 16 vCPUs (AMD EPYC, Intel Xeon).", "r²SCAN+rVV10 elastic constants in VASP, 6 runs (99 to 102 atoms): 1,814 to 2,762 s each on 16 vCPUs (AMD EPYC, Intel Xeon).", "HSE06 levels in VASP, 4 runs (99 to 102 atoms): 152 to 215 s each on 16 vCPUs (AMD EPYC, Intel Xeon).", "r²SCAN optical spectrum in VASP, 4 runs (99 to 102 atoms): 567 to 1,189 s each on 16 vCPUs (AMD EPYC, Intel Xeon).", "r²SCAN response to a field in VASP (again, by damped steps, as the Born charges had missed their sum rule), 2 runs (102 atoms): 2,845 to 2,928 s each on 16 vCPUs (AMD EPYC)."]}